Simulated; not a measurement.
{"formula": "Tl3Mg2CoF9", "space_group": "P-3m1", "property": "electric field gradients and quadrupole couplings", "method": {"name": "r²SCAN+U (U = 2.3 eV on Co)", "program": "dft", "known_error": "In our tests on 74 crystals, none a known magnet or with a U, 83 quadrupole couplings lay typically 10% from the measured ones, but small ones can be far off, and in four salts with nearly degenerate d orbitals Fe's Mössbauer splittings were mostly 1.6 to 3 times too large."}, "notes": ["The gradients are for atoms at rest. Vzz is the tensor's principal value of largest size. A coupling is the size of eQVzz/h, for the isotope's tabulated quadrupole moment Q (Stone, IAEA, INDC(NDS)-0833, 2021). A site's number counts its element's sites in the structure's order.", "Spin–orbit coupling is left out, which can move the gradients at and beside Tl. In our tests it moved some heavy elements' by next to nothing, and Bi's in Bi₂Se₃ by over half.", "We haven't compared a gradient at Tl1 and Tl2 with measurement, so the known error doesn't cover it.", "The gradients are those of the magnetic state, whose order, uneven filling of the orbitals or slight distortion can give a site a gradient or an asymmetry that the structure's symmetry forbids. Where it makes a site's atoms differ, the largest is given. An NQR line leaves out the hyperfine field of that order, which would split it.", "The remaining notes are on the crystal's structure and ground state.", "In our tests on five chlorides and bromides, the gap in r²SCAN with a U was up to 1.5 eV too narrow. We have tested no fluoride, whose gap may be several eV too narrow.", "r²SCAN+U can choose the wrong magnetic order, or give one to a crystal that really has none."], "caution": "The crystal's structure or ground state is in some doubt; see the notes after the results.", "values": {"sites": {"Tl1": {"Vzz_1e21_V_per_m2": 0.33, "asymmetry": 0.0}, "Tl2": {"Vzz_1e21_V_per_m2": -0.109, "asymmetry": 0.0}, "Mg": {"Vzz_1e21_V_per_m2": 0.011, "asymmetry": 0.02, "isotope": "25Mg", "quadrupole_coupling_size_MHz": 0.051, "highest_NQR_line_MHz": 0.015}, "Co": {"Vzz_1e21_V_per_m2": 8.96, "asymmetry": 0.0, "Vzz_axis": "along c", "isotope": "59Co", "quadrupole_coupling_size_MHz": 91.0, "highest_NQR_line_MHz": 19.5}, "F1": {"Vzz_1e21_V_per_m2": 4.78, "asymmetry": 0.03}, "F2": {"Vzz_1e21_V_per_m2": 6.7, "asymmetry": 0.11}}}, "structure": {"cell": {"a": 5.798, "c": 7.095}, "sites": [["Tl", "1a", 0, 0, 0], ["Tl", "2d", "1/3", "2/3", 0.3366], ["Mg", "2d", "1/3", "2/3", 0.8375], ["Co", "1b", 0, 0, 0.5], ["F", "3e", 0.5, 0, 0], ["F", "6i", 0.1693, 0.8307, 0.6694]], "relaxed_in": "r²SCAN+U (U = 2.3 eV on Co)", "starting_structure": "a calculated one from the Alexandria database"}, "ground_state": {"method": "r²SCAN+U", "program": "dft", "energy_above_hull_meV_per_atom": 1, "magnetic_order": "antiferromagnetic", "kind_of_order_is_decided_in_this_method": false}, "notes_on_the_results": {"notes": ["By Löwdin's projections, Co's d orbitals hold 7.17 electrons, and dxy + dx²−y² − (dxz + dyz)/2 − dz² is +0.34, with z along the axis of Vzz. These counts move charge from anions to cations, so they compare only between sites with like neighbours, and to about 0.03 electron. A positive imbalance makes Vzz more positive, but uneven p orbitals, which aren't counted, often outweigh it.", "The remaining notes are on the crystal's structure and ground state.", "The magnetic order is undecided, since the lowest states are too close to rank with confidence.", "The gap depends on the order: in r²SCAN+U and on the same k-points, another state, with a net moment of 3.0 μB per formula unit, has a gap that is 0.06 eV narrower.", "The electrons with a U may settle in several states, and this is the lowest that a search found in this cell."]}, "run_times": {"this_property": ["r²SCAN+U single point with electric field gradients (30 atoms, 144 k-points, spin-polarised): 49 s on 16 vCPUs (Intel Xeon).", "r²SCAN+U single point (30 atoms, 144 k-points, spin-polarised): 48 s on 16 vCPUs (Intel Xeon).", "Together these used 26 vCPU-minutes."]}}